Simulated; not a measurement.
{"formula": "Sr2Rh3Sb", "space_group": "P6_3/mmc", "property": "orbital make-up of the electronic states", "method": {"name": "r²SCAN, with Löwdin's projections of the states", "program": "our DFT code", "known_error": "In our tests on 61 crystals, our DFT code and VASP agreed within 0.05 eV on a centre and 1 point on a share nine times in ten, but another choice of orbitals often changes a share by 10 to 60% of itself, and typically moves a centre by 0.1 eV, or by 0.3 for an early metal's d and 0.7 for a metal's p."}, "notes": ["Our DFT code projects the states on free atoms' orbitals, made orthogonal by Löwdin's method, and our own script averages over energy, so counts and shares are approximate.", "A shell's centre is the mean energy of the middle 80% of its filled states, over all its element's atoms, and its marks are the means around their 10% and 90% points. Its count includes its share of the bonds, so a formally empty shell has one too.", "Energies are from the Fermi level, and states are counted down to −12 eV, or −17 for Sb 5s and Sb 5p. A shell may have gaps between its marks, so its centre is a mean and needn't be a level. Weight in a distant band can pull a mark far out, and the centre too.", "Densities of states are of both spins, and are converged to about 5%, except beside narrow peaks and in dips. Those at the Fermi level are averaged over about 0.1 eV, so beside a steep edge they take in its tail.", "The rest of the states lies in shells that aren't named, such as most elements' outer s, or in no orbital, as between the atoms. Most metals' empty p shells aren't projected on, so their neighbours' counts and shares take in part of that weight.", "The empty d shell of Sr is projected on for the shares, and not for the counts.", "The d shell of Sr is wide enough to take in part of the neighbours' states, so its weight at the Fermi level can be too high.", "These states are calculated without spin–orbit coupling, which would split Sb 5p."], "structure": {"cell": {"a": 5.752, "c": 8.562}, "sites": [["Sr", "4f", "1/3", "2/3", 0.0705], ["Rh", "6h", 0.8266, 0.6532, 0.25], ["Sb", "2a", 0, 0, 0]], "relaxed_in": "r²SCAN", "starting_structure": "a calculated one from the Alexandria database"}, "values": {"filled_shells": {"Rh 4d": {"electrons_per_atom": 8.6, "centre_eV": -1.95, "lower_mark_eV": -3.6, "upper_mark_eV": -0.7}, "Sb 5s": {"electrons_per_atom": 1.6, "centre_eV": -10.1, "lower_mark_eV": -10.5, "upper_mark_eV": -5.0}, "Sb 5p": {"electrons_per_atom": 3.6, "centre_eV": -3.83, "lower_mark_eV": -5.1, "upper_mark_eV": -1.0}}, "states_at_the_fermi_level_per_eV_per_atom": 0.58, "mean_states_per_eV_per_atom_in_ranges_from_the_fermi_level": {"−1.5 to 0 eV": 1.23, "−0.3 to 0 eV": 0.53, "0 to 0.3 eV": 0.61, "0 to 1.5 eV": 0.46}, "shares_at_the_fermi_level_percent": {"Rh 4d": 56, "Sb 5p": 16, "Sr 4d": 15, "Sb 5s": 1, "the rest": 11}, "states_at_the_fermi_level_per_eV_per_atom_of_its_element": {"Sr 4d": 0.27, "Rh 4d": 0.65, "Sb 5s": 0.035, "Sb 5p": 0.57}}, "ground_state": {"method": "r²SCAN", "program": "our DFT code", "energy_above_hull_meV_per_atom": 98, "magnetic_order": "none"}, "notes_on_the_results": {"notes": ["Within 1.5 eV of the Fermi level the density of states, per eV and atom and averaged over about 0.1 eV, is highest (1.84) at −0.85 eV. Within 1.5 eV of the Fermi level it is lowest (0.18) at +1.25 eV."]}, "run_times": {"this_property": ["Our DFT code, r²SCAN single point with density of states, 2 runs (12 atoms, 196 k-points, 1,352-point k-mesh for the density of states): 29 to 31 s each on 16 vCPUs (Intel Xeon).", "Of these, the runs added for the analysis of the shells (methods run: r²SCAN) used 8.3 vCPU-minutes.", "Of these, the runs added for the analysis of the Fermi level (methods run: r²SCAN) used 7.7 vCPU-minutes.", "A calculation may also rest on runs that weren't added for it."]}}